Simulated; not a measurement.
{"formula": "C17H12N2", "space_group": "P-1", "property": "Bader charges", "method": {"name": "r²SCAN+rVV10, with Bader's analysis of the density", "program": "our DFT code", "known_error": "In our tests on over 100 crystals, our DFT code's and VASP's mean charges of an element differed by 0.01 e in the median, and by about 0.3 e at most, in perchlorates, where our DFT code's match a calculation with all the electrons."}, "notes": ["Sites are numbered by element in the order of the structure's list, and are given only where an element's atoms differ by 0.05 e or more.", "A Bader charge is not an oxidation state: in a salt it's usually smaller, and in an alloy it also counts how the atoms share the space.", "Our own script averages the atoms' charges, and gives any maximum of the density on a bond between two like atoms of a non-metal or metalloid to those atoms.", "The remaining notes are on the crystal's structure and ground state.", "In a crystal of molecules, the gap in r²SCAN+rVV10 was typically 35 to 45% narrower than by G₀W₀ in our tests."], "structure": {"cell": {"a": 6.454, "b": 10.156, "c": 10.58, "alpha": 64.49, "beta": 83.04, "gamma": 75.68}, "sites": [["C", "2i", 0.0401, 0.3269, 0.0132], ["C", "2i", -0.0007, 0.2549, 0.4135], ["C", "2i", 0.0793, 0.1637, 0.0313], ["C", "2i", 0.1828, 0.2015, 0.4974], ["C", "2i", 0.2237, 0.1703, 0.9004], ["C", "2i", 0.2314, 0.0859, 0.1513], ["C", "2i", 0.28, 0.3279, 0.0081], ["C", "2i", 0.2739, 0.9422, 0.2513], ["C", "2i", 0.2428, 0.053, 0.5885], ["C", "2i", 0.2383, 0.4591, 0.3994], ["C", "2i", 0.3056, 0.3051, 0.4873], ["C", "2i", 0.3582, 0.1887, 0.1366], ["C", "2i", 0.3568, 0.2857, 0.8825], ["C", "2i", 0.4511, 0.8951, 0.3393], ["C", "2i", 0.4229, 0.0014, 0.6739], ["C", "2i", 0.4741, 0.852, 0.7768], ["C", "2i", 0.5138, 0.7444, 0.4336], ["H", "2i", 0.0397, 0.5939, 0.0848], ["H", "2i", 0.0459, 0.6554, 0.8983], ["H", "2i", 0.0602, 0.8833, 0.9572], ["H", "2i", 0.1241, 0.2093, 0.8095], ["H", "2i", 0.1831, 0.8613, 0.2611], ["H", "2i", 0.1485, 0.9746, 0.5975], ["H", "2i", 0.322, 0.4292, -0.0013], ["H", "2i", 0.3234, 0.0605, 0.9168], ["H", "2i", 0.3187, 0.3859, 0.785], ["H", "2i", 0.3768, 0.775, 0.7862], ["H", "2i", 0.4207, 0.6662, 0.4408], ["H", "2i", 0.4709, 0.7584, 0.1169], ["N", "2i", 0.1496, 0.6977, 0.6566], ["N", "2i", 0.1822, 0.5855, 0.3298]], "relaxed_in": "r²SCAN+rVV10", "starting_structure": "a measured one from the Crystallography Open Database"}, "values": {"mean_charges_e": {"C": 0.12, "H": 0.05, "N": -1.27}, "charges_of_unlike_sites_e": {"C1": -0.01, "C2": 0.92, "C3": 0.03, "C4": 0.11, "C5": -0.01, "C6": -0.05, "C7": 0.03, "C8": -0.03, "C9": 0.01, "C10": 0.93, "C11": 0.11, "C12": -0.05, "C13": 0.0, "C14": 0.0, "C15": 0.0, "C16": -0.03, "C17": 0.02, "H1": 0.02, "H2": 0.03, "H3": 0.03, "H4": 0.04, "H5": 0.09, "H6": 0.09, "H7": 0.03, "H8": 0.0, "H9": 0.03, "H10": 0.09, "H11": 0.1, "H12": 0.01}, "mean_basin_volumes_Å3": {"C": 9.7, "H": 6.8, "N": 22.8}}, "ground_state": {"method": "r²SCAN+rVV10", "program": "our DFT code", "energy_above_hull_meV_per_atom": 217, "magnetic_order": "none"}, "notes_on_the_results": {"notes": ["The basins leave out 3% of the cell, where the density is under 0.001 electrons per bohr³.", "The remaining notes are on the crystal's structure and ground state.", "Its volume ends 7% smaller and its cell's c ends 7% shorter than in the measured structure from which it began. The calculation leaves out thermal and zero-point expansion."]}, "run_times": {"this_property": ["Our DFT code, r²SCAN+rVV10 single point with Bader charges (62 atoms, 72 k-points): 79 s on 16 vCPUs (Intel Xeon)."]}}